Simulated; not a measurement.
{"formula": "Ga2S3", "space_group": "Imm2", "property": "point defect", "of": {"defect": "P on S's site", "site": ["S", "4d", 0, 0.3337, 0.236]}, "method": {"name": "r²SCAN supercell at one k-point, searched from several starting structures in PBEsol, corrected for its size, and set against HSE06's band edges", "program": "VASP 6.6.1, with our DFT code for the band edges and the permittivity, and pydefect 0.10.1 for the correction", "known_error": "Twenty-four acceptors' levels were 0.26 eV from measured ones on average, and mostly too deep, and localised holes were up to 0.8 eV too deep; formation energies were 0.5 eV off for Schottky and Frenkel pairs, nearly all in halides, and a like calculation of neutral oxygen vacancies was 0.8 eV off."}, "notes": ["The remaining notes are on the crystal's structure and ground state.", "The gap in r²SCAN is typically 20 to 30% too narrow, by our tests."], "caution": "Some of these results are doubtful; see the notes after them.", "structure": {"cell": {"a": 3.677, "b": 11.139, "c": 5.365}, "sites": [["Ga", "4d", 0, 0.1592, 0], ["S", "2a", 0, 0, 0.2434], ["S", "4d", 0, 0.3337, 0.236]], "relaxed_in": "r²SCAN", "starting_structure": "a calculated one from the Alexandria database"}, "values": {"host_band_gap_eV": 2.58, "stable_charges": [0, -1], "further_charges_may_be_stable": true, "transition_levels": [{"charges": "0/-1", "above_valence_band_eV": 0.51, "below_conduction_band_eV": 2.07, "kind": "hole localised at the defect"}], "formation_energy_with_fermi_level_at_valence_band_top_eV": {"0": 1.36, "-1": 1.87}, "formation_energy_with_fermi_level_in_mid_gap_eV": 0.58, "growth_for_these_energies": {"favours_the_defect": "most", "chemical_potentials_from_elements_at_0_K_eV": {"P": 0.0, "S": -0.65}, "in_equilibrium_with": ["elemental P", "solid GaP from the Materials Project"]}, "unpaired_electrons": {"0": 1, "-1": 0}, "capture_of_a_carrier": {"charge_before": 0, "captures": "electron", "zero_phonon_line_eV": 2.07, "relaxation_energy_eV": 0.34, "mean_phonon_energy_meV": 30, "huang_rhys_factor": 11.4, "classical_barrier_to_nonradiative_capture_eV": 2.18, "emission_peak_if_radiative_eV": 1.73, "emission_width_at_300_K_eV": 0.33}}, "ground_state": {"method": "r²SCAN", "program": "our DFT code", "energy_above_hull_meV_per_atom": 0, "magnetic_order": "none"}, "notes_on_the_results": {"notes": ["Charges from +1 to −1 were calculated, in a supercell of 50 atoms whose images lie 11.1 Å apart. There, at one mean-value k-point, away from Γ, VASP relaxed eight defect structures with PBEsol, and then, with r²SCAN, the best at each charge that the defect held. A relaxation stops, often at its first step in the second functional, once it is predicted to gain under 4 meV more in the first or 8 meV in the second, and that gain is counted. One that runs out of steps may have up to 50 meV left. The size correction (after Kumagai and Oba) uses a static permittivity of 7.8 to 11.1 by axis. Of two sites it is on the one that is lowest at a charge of −1, by 0.98 eV in PBEsol. Its other charges were started only there, and on another site its levels may differ.", "Aligned by the mean electrostatic potential, HSE06's valence-band top lies 0.43 eV below r²SCAN's, and its conduction-band bottom 0.20 eV above r²SCAN's, whose gap is 1.95 eV with the supercell's settings. Unless it is said below, a deep level stays put while those edges move, so its depth changes by that edge's shift.", "At the level (0/−1) the hole is localised on a pair of S that were 3.82 Å apart. Its energy is taken from the orbital that it empties, in the distorted cell with that orbital filled, since r²SCAN would spread it out, and moves with the valence-band top from r²SCAN to HSE06. It isn't known whether the defect can turn positive, since no starting structure put a second hole into the first one's distortion.", "At a charge of −1, it has 3 Ga at 2.29 Å, where S had 3 Ga at 2.32 Å, and lies 0.3 Å off the site. At a charge of 0 the defect has the localised hole. It is shared by two S, which close from 3.82 to 3.49 Å and hold 38% and 27% of its orbital.", "At a charge of 0 the defect can capture an electron from the conduction-band bottom, which frees 2.07 eV. The atoms then move, by 2.5 amu^½ Å in mass-weighted distance, and give 0.34 eV to phonons, so the emission peaks at 1.73 eV. Of that relaxation, 0.11 eV is the correction for the cell's size, mostly for the ions' polarisation beyond it. The motion and its forces are only those within the cell. By the forces that set off that motion, the phonons' mean energy is 30 meV, and so the Huang–Rhys factor is 11. That makes the band 0.24 eV wide at half its height in the cold, and 0.33 eV at 300 K. The two states' parabolas cross 2.2 eV up, which is the classical barrier to capture without light. Any error in HSE06's gap passes into these energies. Stiff modes rule the phonons' mean energy, so the Huang–Rhys factor is a lower bound. In our tests in GaN, this method's emission peaks were 0.15 to 0.9 eV too low.", "With the Fermi level less than 0.72 eV below the conduction-band bottom its energy is below zero, so it would form until it had pushed the Fermi level back.", "Only the nearest neighbours are listed, so longer bonds may be left out. HSE06 often makes so wide a gap too narrow, by a few tenths of an eV or, in the widest, by over 2 eV, so levels may lie further from one edge or both than is given, and one just inside the true gap may be missed. The edges' error also passes into the formation energies of charged states, and of those with a shallow or localised carrier.", "Another form of this crystal is 3 meV per atom lower, so this one may be unstable to a distortion that this supercell can't hold."]}, "run_times": {"this_property": ["Our DFT code, r²SCAN single point (5 atoms, 72 k-points): 5 s on 4 vCPUs (AMD EPYC).", "Our DFT code, HSE06 single point with band energies (5 atoms, 72 k-points, bands at 2 k-points): 21 s on 16 vCPUs (AMD EPYC).", "Our DFT code, r²SCAN single point with band energies (5 atoms, 243 k-points, bands at 4 k-points): 7 s on 4 vCPUs (AMD EPYC).", "Our DFT code, r²SCAN DFPT Γ-point phonons, permittivity and Born charges with their ground state (5 atoms, 128 k-points, further k-points of its own for the field's response): 19 s on 16 vCPUs (AMD EPYC).", "pydefect, finite-size charge corrections, 13 runs: 2 to 3 s each on 4 vCPUs (AMD EPYC), summing to 29 s.", "Its runs, timed or not, include those on the perfect crystal, and any on an element, but not those behind its hull of competing phases."]}}